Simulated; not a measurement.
{"formula": "GeV4Se8", "space_group": "I-4m2", "property": "Bader charges", "method": {"name": "r²SCAN, with Bader's analysis of the density", "program": "our DFT code", "known_error": "In our tests on over 100 crystals, our DFT code's and VASP's mean charges of an element differed by 0.01 e in the median, and by about 0.3 e at most, in perchlorates, where our DFT code's match a calculation with all the electrons."}, "notes": ["Sites are numbered by element in the order of the structure's list, and are given only where an element's atoms differ by 0.05 e or more.", "A Bader charge is not an oxidation state: in a salt it's usually smaller, and in an alloy it also counts how the atoms share the space.", "Our own script averages the atoms' charges, and gives any maximum of the density on a bond between two like atoms of a non-metal or metalloid to those atoms.", "Electrons between the atoms, as in an electride, count as an atom's unless the density has a maximum there.", "The remaining notes are on the crystal's structure and ground state.", "Without a U, r²SCAN can turn an insulating sulfide or selenide with moments into a metal, as r²SCAN did GaV₄S₈ in our tests, though most such metals had no gap in HSE06 either.", "r²SCAN can give a metal moments that are too large, or that the real one lacks, and can choose the wrong order."], "values": {"mean_charges_e": {"Ge": 0.92, "V": 1.36, "Se": -0.79}, "charges_of_unlike_sites_e": {"Se1": -0.83, "Se2": -0.76}, "mean_basin_volumes_Å3": {"Ge": 17.7, "V": 10.6, "Se": 27.5}}, "structure": {"cell": {"a": 7.421, "c": 10.172}, "sites": [["Ge", "2a", 0, 0, 0], ["V", "8i", 0.2261, 0, 0.3982], ["Se", "8i", 0.244, 0, 0.6343], ["Se", "8i", 0.2742, 0, 0.1343]], "relaxed_in": "r²SCAN", "starting_structure": "a calculated one from the Materials Project"}, "ground_state": {"method": "r²SCAN", "program": "our DFT code", "energy_above_hull_meV_per_atom": 0, "magnetic_order": "ferromagnetic"}, "notes_on_the_results": {"notes": ["The remaining notes are on the crystal's structure and ground state.", "The crystal's relaxation began in space group F-43m with 13 atoms in the primitive cell, and didn't keep that symmetry."]}, "run_times": {"this_property": ["Our DFT code, r²SCAN single point with Bader charges (13 atoms, 7×7×7 k-mesh, spin-polarised): 57 s on 16 vCPUs (AMD EPYC)."]}}